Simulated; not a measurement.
{"step": "CO2* → CO* + O*", "face": "Mo(111)", "about": "Part of a network of reactions for the thermal atomic layer deposition of Mo on itself. The slab was cut from the crystal at rev-vdW-DF2's lattice (a = 3.149 Å), and is 9.7 Å thick, with its lowest 50% of atoms held. In rev-vdW-DF2 its surface energy is 8% above that of the lowest face that was tried, (110). In rev-vdW-DF2's tests of this slab with Cl, CO and an adatom, a finer k-mesh than the energies' moved an energy of adsorption by up to 0.03 eV (1.5%), a wider cell (where the site was the same) by 0.010 eV (0.6%), and more held layers by 0.06 eV (3.7%), where the percentages are of those energies' mean size.", "method": "Plane-wave PAW DFT in our DFT code. rev-vdW-DF2 made the structures and vibrations, from starts that learned potentials proposed, and r²SCAN+rVV10, optB88-vdW and RPBE are single points on those structures. optB88-vdW is close kin to rev-vdW-DF2, so their agreement shows little, and RPBE has no dispersion, so it binds large fragments too weakly. A star marks what is adsorbed. Each fragment is alone in its cell on a clean face, where a film that grows is crowded and rough. Energies are electronic, with no zero-point energy unless they say so. The slab is Mo84, with its lowest 42 atoms held, in a cell of 1.20 nm² by 25 Å, with a dipole correction. Its k-mesh is 2×2 shifted for structures and 3×3 shifted for energies, which are extrapolated from a Gaussian smearing of 0.2 eV. Each energy had a search for lower electronic states. rev-vdW-DF2's also tested for a magnet, and the other methods have spin only where it found one. Wavenumbers are with the slab held still, so by the reduced mass the stretch of a bond to one of its atoms is too low, by up to about half where that atom is much the lighter. Reactants and products are each at their lowest found, and apart, from runs that aren't among those timed here. Free molecules and solids were relaxed in rev-vdW-DF2 too, in cells and meshes of their own, and each method has one cutoff for them and the slab. Atoms count as bonded within 1.22 times the sum of their covalent radii plus 0.1 Å, and hollows of different stacking aren't told apart.", "search": "The learned potential PET-MAD began 18 scans and 40 guesses with the bonds half made, and refined the lowest, which it also tried at 24 other places. Another learned potential climbed from 32 copies of the lowest tops. DFT tried 3 of the lowest paths, and a lower one may exist. Moves between sites and conformers are taken to be faster than the step. One calculator jumped between all these structures, which is the likely cause of any warning on its trajectory's energy.", "known_errors": ["Against 15 barriers of small molecules on Ru, Rh, Ir and NiAl, derived from measurements (three are those of functionals that match molecular beams, one of them RPBE), the mean absolute error was 0.41 eV (46% of the mean size) in rev-vdW-DF2, 0.50 (55%) in r²SCAN+rVV10, 0.35 (39%) in optB88-vdW and 0.16 (18%) in RPBE. On average rev-vdW-DF2 put the 7 from the gas 0.56 eV (77%) too low, the 5 splittings on the surface 0.29 eV (31%) too low and the 3 recombinations 0.28 eV (22%) too high. In rev-vdW-DF2, 29 differences between them of over 0.2 eV (0.87 on average) were 58% off, and 86% had the right sign. So rev-vdW-DF2 missed our pass mark (0.2 eV and 25%, with differences under 50% off and 85% right in sign). RPBE met it. Trends between faces are barely tested. No measured case had a halogen, a precursor or a large ligand, or was on Mo or a silicide.", "A random 162 steps were searched again on PET-MAD alone, about three times as hard and from another seed. In rev-vdW-DF2 its top was over 0.1 eV lower (about 14% of a typical barrier) in 24, and that much higher in 11. Only 10 of the lower ones were converged saddles that lead to the products, and those were at most 0.5 eV lower.", "As a test of the program alone, VASP made r²SCAN+rVV10 single points on the same structures for 1099 steps of smaller fragments without spin. Its barriers differed from our DFT code's by a mean 0.004 eV (0.6% of their mean size), and by at most 0.03."], "outcome": "The top is a saddle that was converged on DFT's forces, with a negative curvature along its mode. DFT relaxations from its two sides gave the structures before and after it. Those could stop at 0.05 eV/Å, so either may be a shelf and no true minimum.", "top_above_the_reactants_eV": {"rev-vdW-DF2": 0.58, "r²SCAN+rVV10": 0.54, "optB88-vdW": 0.66, "RPBE": 0.92, "range": "0.38 eV, 56% of their mean size (0.12 eV without RPBE)"}, "top_above_the_free_molecule_eV": {"rev-vdW-DF2": -1.43, "r²SCAN+rVV10": -1.69, "optB88-vdW": -1.37, "RPBE": -0.37, "range": "1.32 eV, 109% of their mean size (0.32 eV without RPBE)", "signs": "agree"}, "reaction_energy_eV": {"rev-vdW-DF2": -0.59, "r²SCAN+rVV10": -0.58, "optB88-vdW": -0.52, "RPBE": -0.25, "range": "0.34 eV, 70% of their mean size (0.07 eV without RPBE)", "signs": "agree"}, "rates": {"about": "By transition-state theory, at kT/h over the highest in free energy of the top and the two sides, with no tunnelling, diffusion or count of equivalent paths. Where two fragments meet, a constant is per site, and is to be multiplied by both coverages. The adsorbate's atoms vibrate harmonically on a rigid slab, with imaginary modes and those under 50 cm⁻¹ raised to that, which understates the entropy of what is loosely bound.", "°C": [200, 300, 400], "forward": {"rev-vdW-DF2_zero_point_change_to_the_top_eV": -0.07, "rev-vdW-DF2_prefactor_over_the_top_at_300_°C_per_s": "6.5e+12", "log10_rate_constant_per_s": {"rev-vdW-DF2": [7.4, 8.4, 9.1], "r²SCAN+rVV10": [7.8, 8.7, 9.4], "optB88-vdW": [6.5, 7.7, 8.5], "RPBE": [3.7, 5.4, 6.5], "range": [4.1, 3.3, 2.9], "range_without_RPBE": [1.3, 1.0, 0.9]}}, "backward": {"rev-vdW-DF2_zero_point_change_to_the_top_eV": -0.01, "rev-vdW-DF2_prefactor_over_the_top_at_300_°C_per_s": "5.3e+12", "log10_rate_constant_per_s": {"rev-vdW-DF2": [0.4, 2.6, 4.1], "r²SCAN+rVV10": [0.9, 2.9, 4.4], "optB88-vdW": [0.3, 2.4, 4.0], "RPBE": [0.3, 2.5, 4.0], "range": [0.6, 0.5, 0.4], "range_without_RPBE": [0.6, 0.5, 0.4]}}, "from_the_gas": {"about": "Of an ideal gas that is trapped at every collision, and then either leaves or takes this step, on 15 sites a nm².", "collisions_per_site_and_s_at_10_Pa": [12000.0, 11000.0, 10000.0], "log10_chance_per_collision": {"rev-vdW-DF2": [0.0, 0.0, 0.0], "r²SCAN+rVV10": [0.0, 0.0, 0.0], "optB88-vdW": [0.0, 0.0, 0.0], "RPBE": [0.0, -0.2, -0.4], "range": [0.0, 0.2, 0.4], "range_without_RPBE": [0.0, 0.0, 0.0]}}}, "in_rev-vdW-DF2": {"apart": {"CO2*": "O to 1 Mo (×2); C to 3 Mo", "CO*": "C to 4 Mo; O to 1 Mo", "O*": "O to 4 Mo"}, "along_the_path": {"before": {"eV_against_the_top_on_the_structures_mesh": -0.01, "parting_O1–C2_Å": 1.44, "bonded": "O to 4 Mo; C to 4 Mo; O to 1 Mo"}, "top": {"eV_against_the_top_on_the_structures_mesh": 0.0, "parting_O1–C2_Å": 1.57, "bonded": "O to 4 Mo; C to 4 Mo; O to 1 Mo"}, "after": {"eV_against_the_top_on_the_structures_mesh": -1.06, "parting_O1–C2_Å": 3.01, "bonded": "O to 4 Mo; C to 2 Mo; O to 1 Mo"}}, "at_the_top": {"bonds_to_the_slab_Å": {"O1–Mo(s)": [2.2, 2.27, 2.35, 2.37], "C2–Mo(s)": [2.23, 2.34, 2.4, 2.48], "O3–Mo(s)": [2.11]}, "own_bonds_Å": {"O1–C2": 1.57, "C2–O3": 1.28}, "bader_charge_e": -1.68, "bader_charges_e": {"O1": -1.03, "C2": 0.47, "O3": -1.11}, "work_function_eV": {"clean": 4.27, "with_it": 4.45}, "d_band_centre_of_the_bonded_atoms_when_clean_eV": -0.16, "largest_move_of_a_slab_atom_Å": 0.15, "wavenumbers_cm-1": "222i 149 224 241 313 344 442 612 1259", "structure_Å": "O1 0.00 0.00 0.59; C2 1.16 -1.05 0.79; O3 1.97 -0.68 1.71; Mo(s) 0.91 -0.10 -1.48; Mo(s) -1.76 0.35 -0.69; Mo(s) 0.04 2.29 0.00; Mo(s) -0.84 -2.12 0.01; Mo(s) 1.69 -2.63 -0.68; Mo(s) 3.33 -0.51 0.10"}}, "notes": ["No barrier was sought between the gas and its adsorbed state."], "run_times": ["a search for a fragment's poses with the learned potential PET-MAD (87 atoms): 313 s on 16 vCPUs (AMD EPYC).", "a search for a step's saddles with the learned potential PET-MAD (87 atoms): 511 s on 16 vCPUs (AMD EPYC).", "rev-vdW-DF2 search for a saddle and its ends in our DFT code, with the learned potential PET-MAD choosing the steps (87 atoms): 2,832 s on 16 vCPUs (Intel Xeon).", "rev-vdW-DF2 relaxation of a slab in our DFT code (84 atoms): 71 s on 16 vCPUs (Intel Xeon).", "rev-vdW-DF2 single point on a slab in our DFT code, with a search for lower electronic states, 3 runs (84 to 87 atoms): 55 to 1,453 s each on 16 vCPUs (AMD EPYC, Intel Xeon).", "r²SCAN+rVV10 single point on a slab in our DFT code, with a search for lower electronic states, 2 runs (84 to 87 atoms): 183 to 207 s each on 16 vCPUs (AMD EPYC).", "optB88-vdW single point on a slab in our DFT code, with a search for lower electronic states, 2 runs (84 to 87 atoms): 81 to 139 s each on 16 vCPUs (AMD EPYC, Intel Xeon).", "RPBE single point on a slab in our DFT code, with a search for lower electronic states, 2 runs (84 to 87 atoms): 59 to 168 s each on 16 vCPUs (AMD EPYC, Intel Xeon).", "searches for saddles and their ends with a learned potential, and not DFT (87 atoms): 10 s on one shared H100.", "rev-vdW-DF2 force constants of an adsorbate by finite differences in our DFT code (87 atoms): 399 s on 16 vCPUs (AMD EPYC)."]}